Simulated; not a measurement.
{"formula": "Ag2PdO2", "space_group": "C2/m", "property": "Bader charges", "method": {"name": "r²SCAN, with Bader's analysis of the density", "program": "our DFT code", "known_error": "In our tests on over 100 crystals, our DFT code's and VASP's mean charges of an element differed by 0.01 e in the median, and by about 0.3 e at most, in perchlorates, where our DFT code's match a calculation with all the electrons."}, "notes": ["A Bader charge is not an oxidation state: in a salt it's usually smaller, and in an alloy it also counts how the atoms share the space.", "Our own script averages the atoms' charges, and gives any maximum of the density on a bond between two like atoms of a non-metal or metalloid to those atoms.", "The remaining notes are on the crystal's structure and ground state.", "r²SCAN puts Cu's and Ag's filled d levels too high, so such a compound's gap is typically 0.8 to 1.5 eV too narrow, and can close."], "structure": {"cell": {"a": 10.014, "b": 2.996, "c": 5.104, "beta": 117.82}, "sites": [["Ag", "4i", 0.1785, 0, 0.7318], ["Pd", "2a", 0, 0, 0], ["O", "4i", 0.4003, 0, 0.7068]], "relaxed_in": "r²SCAN", "starting_structure": "a calculated one from the Alexandria database"}, "values": {"mean_charges_e": {"Ag": 0.51, "Pd": 0.88, "O": -0.95}, "mean_basin_volumes_Å3": {"Ag": 16.6, "Pd": 13.3, "O": 10.6}}, "ground_state": {"method": "r²SCAN", "program": "our DFT code", "energy_above_hull_meV_per_atom": 49, "magnetic_order": "none"}, "notes_on_the_results": {"notes": ["The remaining notes are on the crystal's structure and ground state.", "Another structure of this formula, a measured one (COD 1509691) in space group Immm, lies 16 meV per atom below the crystal."]}, "run_times": {"this_property": ["Our DFT code, r²SCAN single point with Bader charges (5 atoms, 640 k-points): 12 s on 4 vCPUs (AMD EPYC)."]}}